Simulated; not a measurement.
{"material": "In₀.₁₂₅Al₀.₃₇₅Ga₀.₅N/GaN on GaN(0001)", "family": "junctions of wurtzite nitrides and oxides", "design": {"substrate": "GaN", "face": "0001", "first": "In0.125Al0.375Ga0.5N", "second": "GaN"}, "junction": "In₀.₁₂₅Al₀.₃₇₅Ga₀.₅N/GaN on GaN(0001)", "substrate": "GaN", "face": "0001", "method": "VASP 6.6.1, with our DFT code for larger cells. Each layer is strained to the substrate's lattice and relaxed in r²SCAN+rVV10. Its band edges are HSE06's, plus the shift that spin–orbit coupling gives the valence edge in r²SCAN. A superlattice of the two, relaxed in r²SCAN, lines them up. An alloy's conduction edge is the centre of its lowest unfolded valley. For the first layer, our DFT code then relaxed the small cell and several random ones of 256 atoms in r²SCAN+rVV10, under the same strain, and calculated their levels in HSE06. The random cells' mean edges take the place of the small cell's. They are lined up with that cell by the mean potential at their atoms. The two programs' energies are matched at the small cell's highest filled and lowest empty levels, and our DFT code's unfolded weights are scaled to match VASP's in the small cell. The superlattice, the spin–orbit shift and the structures that are shown are the small cell's.", "check_against_measurements": {"summary": "Against ten measured wurtzite junctions, all with GaN or ZnO as one side, changes in the barrier for holes were worse than predicting none. That comes from ScAlN on GaN, which missed a second-hand value (Jin et al., 2020, as quoted by Lonergan et al., 2026) by 0.79 eV. Our DFT code gives the same barrier within 0.01, and the cause is unchecked. Scandium was left out of these rules after that was seen. The other nine missed by 0.07 on average, where their measured barriers average only 0.11 and none is over 0.25, so they miss the bar too. Of four barriers for electrons, two came out at about half the measured value, and one at over twice it. Larger barriers are unchecked, and the gaps weren't scored.", "properties": {"barrier for electrons": {"bar": "missed, with only four measured junctions against the six needed, which were 0.18 eV off on barriers that average 0.33", "least_change_taken_as_resolved": "0.35 eV"}, "barrier for holes": {"bar": "missed, with an error in a change of 0.25 eV, or 0.09 without one junction with scandium, where predicting no change has 0.17 and the bar is half of that", "least_change_taken_as_resolved": "0.35 eV"}}, "failed": {"barrier for holes, counting one junction with scandium, which was then left out of the family": "an error in a change of 0.25 eV, against a bar of 0.09 and 0.17 for predicting no change"}}, "limits": "The atoms are at rest and the interfaces abrupt. Each layer is taken as coherent and uniform, whether or not it could be grown so. This method's gaps are mostly too small, by up to about 0.3 eV in cubic III–V compounds, 0.5 in cubic II–VI ones and 0.9 in ZnO, so it can close a narrow gap that is really open. On this polar face the layers' polarisation gives them fields. The barriers are the steps at the interfaces, without those. In the first layer, the small cell lines indium up in a chain, which tends to lift and split its top valence levels. That is why the edges are from larger cells. The splitting and the structures that are shown, the superlattice's too, have the chain, and aren't the random alloy's. The random cells' standard errors are only from the scatter between them, and their edges aren't known to have converged with their size. In the first layer, the highest level of some random cells is a tail state with little of Γ's weight, and their band itself lies lower. The line-up is the mean over two cuts of the alloy's cell, of which the first is shown. The check against measurements was made without the larger cells, so it doesn't test that step.", "definition": "A barrier is the step in energy that a carrier meets in passing from the first layer into the second, as the mean of the superlattice's two interfaces. For electrons it is the second layer's conduction edge less the first's, and for holes the first layer's valence edge less the second's.", "barriers_eV": {"HSE06": {"electrons": -0.051, "holes": -0.162}, "HSE06 with spin–orbit coupling": {"electrons": -0.051, "holes": -0.163}}, "alignment_as_calculated": "of type I, with both carriers in the second layer, though its smaller barrier is near enough to zero for the method's error to change the type", "fields_along_0001_in_the_superlattices_layers_MV_per_cm": [0.6, -0.1], "first_layer": {"material": "In0.125Al0.375Ga0.5N", "cell": "one special quasirandom structure of 32 atoms, and 12 random cells of 256 for its edges", "unstrained_a_by_Vegards_law_A": 3.197, "mean_strain_in_plane_percent": -0.47, "strain_along_growth_axis_percent": 0.5, "mean_tensile_stress_in_plane_GPa": -1.8, "mean_bond_lengths_A": {"Al–N": 1.903, "Ga–N": 1.951, "In–N": 2.091}, "band_gap_eV": {"HSE06": 3.437, "HSE06 with spin–orbit coupling": 3.436}, "standard_errors_of_the_random_cells_mean_eV": {"valence_edge": 0.015, "conduction_edge": 0.004, "gap": 0.018}, "small_cells_HSE06_valleys_above_its_own_conduction_edge_eV": {"Γ": [0.0], "U": [1.97, 1.94, 1.94], "K": [2.6], "M": [2.92, 2.81, 2.81]}, "small_cells_r2SCAN_splitting_of_top_two_valence_bands_by_strain_and_its_low_symmetry_eV": 0.23, "small_cells_own_highest_level_above_the_valence_edge_eV": 0.18, "structure_before_relaxing": {"cell_A": [[6.364, 0.0, 0.0], [-3.182, 5.511, 0.0], [0.0, 0.0, 10.367]], "symbols": ["Al", "N", "Ga", "N", "In", "N", "Ga", "N", "Al", "N", "Ga", "N", "In", "N", "Ga", "N", "Ga", "N", "Ga", "N", "Al", "N", "Al", "N", "Ga", "N", "Ga", "N", "Al", "N", "Al", "N"], "positions_A": [[0.0, 1.837, 1.296], [0.0, 1.837, 3.24], [1.591, 0.919, 3.888], [1.591, 0.919, 0.648], [0.0, 1.837, 6.48], [0.0, 1.837, 8.423], [1.591, 0.919, 9.071], [1.591, 0.919, 5.832], [-1.591, 4.593, 1.296], [-1.591, 4.593, 3.24], [0.0, 3.674, 3.888], [0.0, 3.674, 0.648], [-1.591, 4.593, 6.48], [-1.591, 4.593, 8.423], [0.0, 3.674, 9.071], [0.0, 3.674, 5.832], [3.182, 1.837, 1.296], [3.182, 1.837, 3.24], [4.773, 0.919, 3.888], [4.773, 0.919, 0.648], [3.182, 1.837, 6.48], [3.182, 1.837, 8.423], [4.773, 0.919, 9.071], [4.773, 0.919, 5.832], [1.591, 4.593, 1.296], [1.591, 4.593, 3.24], [3.182, 3.674, 3.888], [3.182, 3.674, 0.648], [1.591, 4.593, 6.48], [1.591, 4.593, 8.423], [3.182, 3.674, 9.071], [3.182, 3.674, 5.832]]}, "structure_after_relaxing": {"cell_A": [[6.364, 0.0, 0.0], [-3.182, 5.511, 0.0], [0.0, 0.0, 10.39]], "symbols": ["Al", "N", "Ga", "N", "In", "N", "Ga", "N", "Al", "N", "Ga", "N", "In", "N", "Ga", "N", "Ga", "N", "Ga", "N", "Al", "N", "Al", "N", "Ga", "N", "Ga", "N", "Al", "N", "Al", "N"], "positions_A": [[-0.019, 1.826, 1.28], [-0.022, 1.824, 3.188], [1.598, 0.923, 3.809], [1.56, 0.901, 0.739], [0.01, 1.843, 6.513], [-0.026, 1.822, 8.635], [1.612, 0.931, 9.181], [1.732, 1.0, 5.73], [-1.61, 4.582, 1.28], [-1.613, 4.58, 3.188], [0.007, 3.679, 3.809], [-0.031, 3.656, 0.739], [-1.581, 4.598, 6.513], [-1.617, 4.578, 8.635], [0.021, 3.686, 9.181], [0.141, 3.756, 5.73], [3.191, 1.843, 1.28], [3.196, 1.845, 3.212], [4.756, 0.909, 3.88], [4.791, 0.929, 0.612], [3.183, 1.838, 6.481], [3.214, 1.856, 8.433], [4.757, 0.909, 9.105], [4.652, 0.849, 5.844], [1.6, 4.598, 1.28], [1.605, 4.601, 3.212], [3.165, 3.664, 3.88], [3.2, 3.685, 0.612], [1.592, 4.593, 6.481], [1.623, 4.611, 8.433], [3.166, 3.665, 9.105], [3.061, 3.604, 5.844]]}}, "second_layer": {"material": "GaN", "cell": "four atoms", "unstrained_a_by_Vegards_law_A": 3.182, "mean_strain_in_plane_percent": 0.0, "strain_along_growth_axis_percent": -0.0, "mean_tensile_stress_in_plane_GPa": 0.0, "mean_bond_lengths_A": {"Ga–N": 1.947}, "band_gap_eV": {"HSE06": 3.224, "HSE06 with spin–orbit coupling": 3.223}, "HSE06_valleys_above_conduction_edge_eV": {"Γ": [-0.0], "U": [2.18, 2.18, 2.18], "K": [3.11], "M": [3.15, 3.15, 3.15]}, "r2SCAN_splitting_of_top_two_valence_bands_eV": 0.004, "structure_before_relaxing": {"cell_A": [[3.182, 0.0, 0.0], [-1.591, 2.756, 0.0], [0.0, 0.0, 5.181]], "symbols": ["Ga", "N", "Ga", "N"], "positions_A": [[0.0, 1.837, 1.295], [0.0, 1.837, 3.238], [1.591, 0.919, 3.886], [1.591, 0.919, 0.648]]}, "structure_after_relaxing": {"cell_A": [[3.182, 0.0, 0.0], [-1.591, 2.756, 0.0], [0.0, 0.0, 5.181]], "symbols": ["Ga", "N", "Ga", "N"], "positions_A": [[0.0, 1.837, 1.291], [0.0, 1.837, 3.243], [1.591, 0.919, 3.881], [1.591, 0.919, 0.652]]}}, "superlattice_before_relaxing": {"cell_A": [[6.364, 0.0, 0.0], [-3.182, 5.511, 0.0], [0.0, 0.0, 31.127]], "symbols": ["Al", "N", "Ga", "N", "In", "N", "Ga", "N", "Al", "N", "Ga", "N", "In", "N", "Ga", "N", "Ga", "N", "Ga", "N", "Al", "N", "Al", "N", "Ga", "N", "Ga", "N", "Al", "N", "Al", "N", "Al", "N", "Ga", "N", "Al", "N", "Ga", "N", "Ga", "N", "Ga", "N", "Ga", "N", "Ga", "N", "Ga", "N", "Ga", "N", "Ga", "N", "Ga", "N", "Ga", "N", "Ga", "N", "Ga", "N", "Ga", "N", "Ga", "N", "Ga", "N", "Ga", "N", "Ga", "N", "Ga", "N", "Ga", "N", "Ga", "N", "Ga", "N", "Ga", "N", "Ga", "N", "Ga", "N", "Ga", "N", "Ga", "N", "Ga", "N", "Ga", "N", "Ga", "N"], "positions_A": [[-0.019, 1.826, 1.28], [-0.022, 1.824, 3.188], [1.598, 0.923, 3.809], [1.56, 0.901, 0.739], [0.01, 1.843, 6.513], [-0.026, 1.822, 8.635], [1.612, 0.931, 9.181], [1.732, 1.0, 5.73], [-1.61, 4.582, 1.28], [-1.613, 4.58, 3.188], [0.007, 3.679, 3.809], [-0.031, 3.656, 0.739], [-1.581, 4.598, 6.513], [-1.617, 4.578, 8.635], [0.021, 3.686, 9.181], [0.141, 3.756, 5.73], [3.191, 1.843, 1.28], [3.196, 1.845, 3.212], [4.756, 0.909, 3.88], [4.791, 0.929, 0.612], [3.183, 1.838, 6.481], [3.214, 1.856, 8.433], [4.757, 0.909, 9.105], [4.652, 0.849, 5.844], [1.6, 4.598, 1.28], [1.605, 4.601, 3.212], [3.165, 3.664, 3.88], [3.2, 3.685, 0.612], [1.592, 4.593, 6.481], [1.623, 4.611, 8.433], [3.166, 3.665, 9.105], [3.061, 3.604, 5.844], [-0.019, 1.826, 11.67], [-0.022, 1.824, 13.577], [1.598, 0.923, 14.199], [1.56, 0.901, 11.129], [-1.61, 4.582, 11.67], [-1.613, 4.58, 13.577], [0.007, 3.679, 14.199], [-0.031, 3.656, 11.129], [3.191, 1.843, 11.67], [3.196, 1.845, 13.602], [4.756, 0.909, 14.27], [4.791, 0.929, 11.002], [1.6, 4.598, 11.67], [1.605, 4.601, 13.602], [3.165, 3.664, 14.27], [3.2, 3.685, 11.002], [0.0, 1.837, 16.875], [-0.0, 1.837, 18.827], [1.591, 0.919, 19.466], [1.591, 0.919, 16.237], [0.0, 1.837, 22.056], [-0.0, 1.837, 24.008], [1.591, 0.919, 24.647], [1.591, 0.919, 21.418], [0.0, 1.837, 27.237], [-0.0, 1.837, 29.189], [1.591, 0.919, 29.827], [1.591, 0.919, 26.599], [-1.591, 4.593, 16.875], [-1.591, 4.593, 18.827], [-0.0, 3.674, 19.466], [0.0, 3.674, 16.237], [-1.591, 4.593, 22.056], [-1.591, 4.593, 24.008], [-0.0, 3.674, 24.647], [0.0, 3.674, 21.418], [-1.591, 4.593, 27.237], [-1.591, 4.593, 29.189], [-0.0, 3.674, 29.827], [0.0, 3.674, 26.599], [3.182, 1.837, 16.875], [3.182, 1.837, 18.827], [4.773, 0.919, 19.466], [4.773, 0.919, 16.237], [3.182, 1.837, 22.056], [3.182, 1.837, 24.008], [4.773, 0.919, 24.647], [4.773, 0.919, 21.418], [3.182, 1.837, 27.237], [3.182, 1.837, 29.189], [4.773, 0.919, 29.827], [4.773, 0.919, 26.599], [1.591, 4.593, 16.875], [1.591, 4.593, 18.827], [3.182, 3.674, 19.466], [3.182, 3.674, 16.237], [1.591, 4.593, 22.056], [1.591, 4.593, 24.008], [3.182, 3.674, 24.647], [3.182, 3.674, 21.418], [1.591, 4.593, 27.237], [1.591, 4.593, 29.189], [3.182, 3.674, 29.827], [3.182, 3.674, 26.599]]}, "superlattice_after_relaxing": {"cell_A": [[6.364, 0.0, 0.0], [-3.182, 5.511, 0.0], [0.0, 0.0, 31.127]], "symbols": ["Al", "N", "Ga", "N", "In", "N", "Ga", "N", "Al", "N", "Ga", "N", "In", "N", "Ga", "N", "Ga", "N", "Ga", "N", "Al", "N", "Al", "N", "Ga", "N", "Ga", "N", "Al", "N", "Al", "N", "Al", "N", "Ga", "N", "Al", "N", "Ga", "N", "Ga", "N", "Ga", "N", "Ga", "N", "Ga", "N", "Ga", "N", "Ga", "N", "Ga", "N", "Ga", "N", "Ga", "N", "Ga", "N", "Ga", "N", "Ga", "N", "Ga", "N", "Ga", "N", "Ga", "N", "Ga", "N", "Ga", "N", "Ga", "N", "Ga", "N", "Ga", "N", "Ga", "N", "Ga", "N", "Ga", "N", "Ga", "N", "Ga", "N", "Ga", "N", "Ga", "N", "Ga", "N"], "positions_A": [[0.001, 1.838, 1.282], [-0.006, 1.834, 3.19], [1.609, 0.929, 3.82], [1.558, 0.9, 0.69], [0.011, 1.844, 6.523], [-0.026, 1.822, 8.647], [1.615, 0.933, 9.189], [1.736, 1.002, 5.742], [-1.59, 4.594, 1.282], [-1.596, 4.59, 3.19], [0.018, 3.685, 3.82], [-0.033, 3.655, 0.69], [-1.58, 4.599, 6.523], [-1.617, 4.578, 8.647], [0.024, 3.688, 9.189], [0.145, 3.758, 5.742], [3.192, 1.843, 1.263], [3.199, 1.847, 3.204], [4.764, 0.913, 3.87], [4.816, 0.944, 0.652], [3.189, 1.841, 6.485], [3.219, 1.859, 8.442], [4.759, 0.91, 9.123], [4.657, 0.851, 5.841], [1.601, 4.599, 1.263], [1.608, 4.603, 3.204], [3.173, 3.669, 3.87], [3.225, 3.699, 0.652], [1.598, 4.597, 6.485], [1.628, 4.614, 8.442], [3.168, 3.666, 9.123], [3.066, 3.607, 5.841], [-0.014, 1.829, 11.678], [-0.014, 1.829, 13.578], [1.575, 0.909, 14.245], [1.561, 0.901, 11.135], [-1.605, 4.585, 11.678], [-1.605, 4.585, 13.578], [-0.016, 3.665, 14.245], [-0.03, 3.657, 11.135], [3.184, 1.839, 11.7], [3.179, 1.835, 13.644], [4.773, 0.919, 14.271], [4.789, 0.928, 11.026], [1.593, 4.594, 11.7], [1.588, 4.591, 13.644], [3.182, 3.674, 14.271], [3.198, 3.683, 11.026], [-0.006, 1.834, 16.856], [-0.006, 1.834, 18.811], [1.584, 0.915, 19.451], [1.58, 0.912, 16.205], [-0.006, 1.834, 22.045], [-0.004, 1.835, 24.001], [1.588, 0.917, 24.64], [1.586, 0.915, 21.406], [0.001, 1.838, 27.235], [0.006, 1.841, 29.19], [1.588, 0.917, 29.846], [1.59, 0.918, 26.595], [-1.597, 4.589, 16.856], [-1.597, 4.589, 18.811], [-0.007, 3.67, 19.451], [-0.011, 3.668, 16.204], [-1.597, 4.589, 22.045], [-1.595, 4.59, 24.001], [-0.003, 3.672, 24.64], [-0.005, 3.671, 21.406], [-1.59, 4.594, 27.235], [-1.585, 4.596, 29.19], [-0.003, 3.673, 29.846], [-0.001, 3.674, 26.595], [3.172, 1.831, 16.853], [3.174, 1.832, 18.809], [4.766, 0.915, 19.448], [4.767, 0.915, 16.22], [3.177, 1.834, 22.046], [3.179, 1.835, 24.002], [4.77, 0.916, 24.643], [4.767, 0.915, 21.404], [3.179, 1.835, 27.241], [3.179, 1.835, 29.199], [4.779, 0.922, 29.828], [4.772, 0.918, 26.601], [1.581, 4.587, 16.853], [1.583, 4.588, 18.809], [3.175, 3.67, 19.448], [3.176, 3.671, 16.22], [1.586, 4.59, 22.046], [1.588, 4.591, 24.002], [3.179, 3.672, 24.643], [3.176, 3.671, 21.404], [1.588, 4.591, 27.241], [1.588, 4.591, 29.199], [3.188, 3.678, 29.828], [3.181, 3.674, 26.601]]}, "run_times": ["r²SCAN+rVV10 relaxation of the 32-atom cell in our DFT code (32 atoms): 13 s on 16 vCPUs (AMD EPYC).", "HSE06 levels of the 32-atom cell in our DFT code (32 atoms): 69 s on 16 vCPUs (Intel Xeon).", "r²SCAN+rVV10 relaxation of a random cell of 256 atoms in our DFT code, 12 runs (256 atoms): 131 to 962 s each on 32 vCPUs (AMD EPYC, Intel Xeon).", "HSE06 levels of a random cell of 256 atoms in our DFT code, 6 runs (256 atoms): 112 to 380 s each on 32 vCPUs (AMD EPYC, Intel Xeon).", "HSE06 levels of a random cell of 256 atoms in our DFT code, 6 runs (256 atoms): 15 to 24 s each on one H100."]}